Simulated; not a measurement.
{"material": "amorphous Hf₇₄La₂₆ oxynitride with 41% N", "family": "amorphous high-κ oxides", "design": {"base": "Hf", "second": "La", "second_percent": 26, "third": null, "third_percent": 0, "fourth": null, "fourth_percent": 0, "nitrogen": 41}, "nominal_atomic_percent": {"Hf": 29.0, "La": 10.19, "N": 24.93, "O": 35.88}, "method": "One cell of this glass, which learned potentials quenched from the melt and DFT then relaxed. One cell's values scatter about the glass's. Springs kept the hot anions from pairing. So fast a quench leaves more disorder than a real glass has, and the composition may really crystallise or unmix. VASP then calculated the cells in r²SCAN+rVV10 at one k-point, without spin. A cell counts as relaxed if no force is over 0.15 eV/Å. A learned potential proposes how the ions follow a strain or a field, and directions in which it slides are pinned. That can leave one cell's modulus a fifth too high. The moduli are Voigt's averages, an upper bound. Neighbours are counted within 1.32 times the cation's usual distance to its three nearest anions, and their means are over the cations. The mean bond length averages each kind of bond's median. The formation energy is from the elements' crystals and molecules, whose runs had their own cutoff and k-meshes, with no correction. The electrons' responses are plain r²SCAN's. The spectrum is of independent electrons on a finer mesh, with the empty bands raised by HSE06's shift. Tauc's line is fitted where α is 30,000 to 200,000 per cm, and no gap is given where it ends well below the cells' lowest transitions. The index is at 633 nm, from ε∞ in a finite field, with that spectrum's dispersion.", "check_against_measurements": {"summary": "Against measurements on dense films and bulk glasses of oxides and oxynitrides, this method's mean error, and its root-mean-square error in a change, were: density 1% low and 5% (45 cases); Young's modulus 18% low and 21% (29 cases); index 1% high and 3% (34 cases); dielectric constant κ 3% low and 37% (76 cases); Tauc gap 13% low and 23% (31 cases, and 1 with no value). Over amorphous materials of all sorts, they were 1% high and 2% for 50 bond lengths, and 1% high and 13% for 53 coordination numbers. No formation energy or thermal conductivity was compared.", "properties": {"density": {"bar": "met", "least_change_taken_as_resolved": "12%"}, "Young's modulus": {"bar": "missed, with an error in a change of 21% (23% among films), against a bar of 11% and 64% for predicting no change", "least_change_taken_as_resolved": "26%"}, "refractive index": {"bar": "missed, with an error in a change of 4.1% among films, against a bar of 3.5% and 19% for predicting no change", "least_change_taken_as_resolved": "7%"}, "dielectric constant κ": {"bar": "missed, with an error in a change of 37% (45% among films), against a bar of 15% and 90% for predicting no change", "least_change_taken_as_resolved": "57%"}, "Tauc gap": {"bar": "missed, with an error in a change of 23%, against a bar of 9% and 39% for predicting no change", "least_change_taken_as_resolved": "26%"}, "mean bond length": {"bar": "missed, with an error in a change of 2.7% among films, against a bar of 2% and 22% for predicting no change", "least_change_taken_as_resolved": "4%"}, "mean coordination number": {"bar": "missed, with an error in a change of 13% (15% among films), against a bar of 10% and 69% for predicting no change", "least_change_taken_as_resolved": "17%"}}}, "atoms_in_the_cell": {"Hf": 28, "La": 10, "N": 24, "O": 35}, "density_g_per_cm3": 9.057, "youngs_modulus_gpa": 166.179, "mean_coordination": 6.132, "mean_bond_length_angstrom": 2.261, "formation_energy_ev_per_atom": -2.91, "static_dielectric_constant": 26.921, "refractive_index": 2.421, "tauc_gap_ev": 3.266, "bulk_modulus_gpa": 139.197, "shear_modulus_gpa": 63.864, "electronic_dielectric_constant": 5.516, "hse06_gap_between_levels_at_gamma_ev": 3.316, "failures": [], "structure_from_the_learned_potential": {"cubic_cell_side_angstrom": 11.047, "positions_angstrom": {"Hf": [[10.217, 10.772, 4.676], [1.611, 9.64, 2.347], [7.844, 0.805, 3.021], [3.123, 0.903, 4.653], [8.518, 8.675, 2.801], [7.034, 3.375, 8.279], [3.784, 9.222, 10.727], [7.186, 9.088, 0.142], [6.359, 0.45, 9.236], [4.417, 3.829, 6.969], [8.419, 6.176, 10.285], [10.742, 7.72, 0.469], [6.191, 6.509, 1.783], [3.708, 4.063, 10.028], [1.046, 10.39, 10.23], [3.451, 6.888, 4.769], [3.338, 0.99, 8.035], [0.69, 1.792, 2.522], [9.365, 2.668, 5.148], [4.813, 9.247, 3.322], [5.459, 6.636, 9.38], [10.857, 1.77, 7.725], [1.658, 9.88, 6.528], [9.924, 4.821, 7.48], [1.581, 4.268, 5.385], [6.927, 3.62, 0.485], [4.627, 8.806, 6.944], [11.039, 4.381, 10.718]], "La": [[10.9, 7.124, 5.037], [1.892, 6.967, 8.444], [2.538, 6.112, 1.776], [9.41, 1.041, 0.041], [9.613, 4.861, 2.703], [6.45, 0.364, 5.831], [7.264, 6.477, 5.819], [9.469, 9.084, 8.219], [5.609, 3.566, 3.717], [4.305, 1.15, 1.345]], "N": [[1.356, 10.947, 4.124], [1.79, 8.547, 0.232], [4.914, 0.301, 3.745], [10.528, 6.39, 9.865], [6.471, 5.556, 10.956], [3.091, 10.98, 9.784], [4.665, 5.9, 2.991], [6.496, 8.535, 2.313], [10.663, 3.493, 8.998], [8.253, 10.17, 4.238], [1.526, 0.825, 7.227], [8.618, 7.509, 0.917], [7.427, 2.158, 4.531], [2.677, 8.061, 6.412], [9.776, 1.287, 3.244], [1.697, 5.786, 4.082], [3.752, 10.733, 6.373], [5.558, 1.855, 7.719], [2.877, 8.256, 3.306], [7.339, 2.262, 9.957], [5.212, 8.225, 5.064], [9.725, 0.856, 6.22], [0.875, 0.245, 1.066], [5.267, 4.6, 8.653]], "O": [[4.009, 8.271, 8.924], [7.428, 7.836, 9.536], [8.073, 5.196, 8.463], [10.8, 2.935, 1.148], [6.673, 2.016, 1.782], [8.906, 4.42, 0.305], [0.167, 5.926, 1.458], [0.05, 3.299, 6.393], [0.946, 9.175, 8.347], [8.634, 3.053, 7.126], [10.761, 8.756, 2.56], [8.013, 10.51, 9.732], [1.979, 4.241, 0.023], [3.032, 3.021, 8.416], [7.194, 4.729, 2.408], [4.81, 3.295, 0.434], [0.657, 5.676, 6.778], [9.313, 7.052, 6.937], [3.649, 10.028, 1.602], [2.736, 2.038, 2.854], [5.818, 7.145, 7.468], [10.836, 9.253, 5.927], [3.258, 2.812, 5.434], [3.554, 6.054, 10.091], [8.236, 10.439, 1.386], [6.199, 10.094, 7.757], [5.607, 10.522, 10.841], [8.77, 7.023, 3.883], [9.247, 4.797, 5.296], [10.649, 0.508, 9.296], [0.231, 3.346, 3.922], [6.017, 4.358, 5.867], [5.327, 7.877, 0.156], [3.258, 5.294, 6.298], [10.27, 9.343, 10.459]]}}, "structure_relaxed_by_dft": {"cubic_cell_side_angstrom": 11.012, "positions_angstrom": {"Hf": [[10.213, 10.712, 4.591], [1.615, 9.608, 2.233], [7.784, 0.781, 3.019], [3.159, 0.902, 4.568], [8.498, 8.639, 2.789], [7.022, 3.336, 8.196], [3.773, 9.18, 10.715], [7.163, 9.041, 0.141], [6.282, 0.431, 9.256], [4.41, 3.841, 6.943], [8.382, 6.145, 10.212], [10.71, 7.732, 0.426], [6.172, 6.476, 1.773], [3.683, 4.059, 10.006], [1.062, 10.529, 9.953], [3.435, 6.896, 4.744], [3.339, 1.043, 8.033], [0.73, 1.782, 2.497], [9.393, 2.627, 5.112], [4.813, 9.232, 3.29], [5.419, 6.619, 9.342], [10.74, 1.789, 7.769], [1.632, 9.848, 6.557], [9.907, 4.809, 7.45], [1.581, 4.244, 5.366], [6.903, 3.592, 0.449], [4.604, 8.787, 6.942], [10.999, 4.383, 10.715]], "La": [[10.871, 7.102, 5.003], [1.861, 6.911, 8.44], [2.517, 6.082, 1.758], [9.351, 1.019, 0.146], [9.578, 4.826, 2.686], [6.436, 0.347, 5.811], [7.254, 6.446, 5.807], [9.405, 9.058, 8.215], [5.604, 3.538, 3.674], [4.243, 1.152, 1.266]], "N": [[1.355, 10.995, 4.038], [1.799, 8.522, 0.239], [4.968, 0.331, 3.698], [10.493, 6.398, 9.792], [6.456, 5.537, 10.903], [3.31, 0.014, 9.801], [4.663, 5.861, 3.001], [6.472, 8.485, 2.31], [10.655, 3.53, 8.968], [8.213, 10.108, 4.242], [1.408, 0.6, 7.784], [8.598, 7.481, 0.882], [7.428, 2.161, 4.521], [2.637, 8.053, 6.411], [9.742, 1.257, 3.189], [1.685, 5.768, 4.046], [3.629, 10.764, 6.351], [5.531, 1.859, 7.661], [2.841, 8.268, 3.304], [7.284, 2.237, 9.897], [5.181, 8.231, 5.054], [9.771, 0.825, 6.154], [0.979, 0.332, 0.951], [5.248, 4.581, 8.648]], "O": [[3.98, 8.251, 8.899], [7.384, 7.801, 9.473], [8.036, 5.176, 8.376], [10.74, 2.95, 1.177], [6.685, 1.99, 1.744], [8.872, 4.384, 0.27], [0.155, 5.926, 1.432], [0.138, 3.226, 6.387], [0.909, 9.061, 8.353], [8.708, 2.959, 7.153], [10.713, 8.775, 2.549], [7.929, 10.445, 9.715], [1.969, 4.225, 0.063], [2.997, 3.055, 8.39], [7.169, 4.696, 2.38], [4.792, 3.296, 0.444], [0.667, 5.647, 6.734], [9.276, 7.066, 6.902], [3.648, 9.988, 1.616], [2.777, 2.131, 2.854], [5.76, 7.123, 7.422], [10.832, 9.223, 5.872], [3.201, 2.727, 5.515], [3.522, 6.039, 10.084], [8.218, 10.361, 1.414], [6.137, 10.065, 7.736], [5.631, 10.473, 10.916], [8.737, 6.949, 3.839], [9.256, 4.762, 5.333], [10.372, 0.525, 9.295], [0.209, 3.332, 3.907], [6.037, 4.32, 5.871], [5.304, 7.834, 0.168], [3.256, 5.284, 6.226], [10.302, 9.389, 10.421]]}}, "run_times": ["melt and quench on the learned potential PET-MAD-S 1.6 (with VASP's single points, to correct its pressure), 6 runs (97 to 102 atoms): 8,433 to 13,407 s each on 4 vCPUs (AMD EPYC).", "r²SCAN+rVV10 relaxation in VASP, 6 runs (97 to 102 atoms): 774 to 1,527 s each on 16 vCPUs (AMD EPYC, Intel Xeon).", "r²SCAN response to a field in VASP, 4 runs (97 to 102 atoms): 2,875 to 5,791 s each on 16 vCPUs (AMD EPYC, Intel Xeon).", "r²SCAN+rVV10 force constants in VASP, 4 runs (97 to 102 atoms): 816 to 2,062 s each on 16 vCPUs (AMD EPYC, Intel Xeon).", "r²SCAN+rVV10 elastic constants in VASP, 6 runs (97 to 102 atoms): 1,285 to 3,997 s each on 16 vCPUs (AMD EPYC, Intel Xeon).", "HSE06 levels in VASP, 4 runs (97 to 102 atoms): 435 to 543 s each on 16 vCPUs (AMD EPYC).", "r²SCAN optical spectrum in VASP, 4 runs (97 to 102 atoms): 816 to 1,554 s each on 16 vCPUs (AMD EPYC, Intel Xeon).", "a step, with no result: 4,953 s on 16 vCPUs (AMD EPYC)."]}